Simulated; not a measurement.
{"material": "amorphous NdScO₃ on Si", "family": "amorphous insulators on silicon, germanium and other cubic channels", "design": {"channel": "Si", "host": "Nd", "guest": "Sc", "share": 0.5, "nitrogen": 0}, "what": "one periodic stack of amorphous NdScO₃ and Si(001), with two interfaces", "formula": "Nd22Sc22O82Si88", "method": "A stack is periodic, with two abrupt interfaces on Si(001), and has no native oxide, interlayer, hydrogen or fixed charge. The insulator has just enough extra anions to take the electrons of the faces' cut bonds. The insulator was melted and quenched between the faces by the learned potential PET-MAD, with every mass set to 25 u, under restraints that keep the channel whole, its back bonds free of anions, the anions apart and the film unpolarised. Then r²SCAN relaxed it for up to about eight steps at one k-point, with the channel's inner planes held, and lined up the two sides by the potentials at their atoms. The insulator's edges are medians over 6 cells of the glass alone, which PET-MAD quenched and r²SCAN relaxed. They are from PBE0 with 1/ε∞ of exact exchange, in one snapshot of PET-MAD's zero-point and 300 K vibrations. The channel's edges are HSE06's at r²SCAN's lattice, with the valence edge raised as spin–orbit coupling raises r²SCAN's. The code is our DFT code, but for the channel's lattice and spin–orbit shift and the glass's ε∞, which are VASP's.", "check_against_measurements": {"summary": "This method failed its check, against internal photoemission from one group on 12 channels and photoemission from seven groups on silicon. Between channels, a change in the insulator's conduction edge over the channel's valence edge was 0.68 eV off (root mean square), where 0.5 was allowed and predicting no change gives 0.70. A change of insulator was 0.69 eV off for electrons, against 0.64, and 0.87 for holes, against 0.92. Without silica, both were about twice as far off as predicting no change. Against internal photoemission, the conduction edges of insulators other than silica lay 0.5 eV too low on silicon, on average, and 0.5 eV too high on germanium. Barriers for holes were 0.7 eV too high on average, and Al₂O₃'s and HfO₂'s on silicon 0.9 to 2.3 eV too high. Nine of the alloy channels weren't compared, SiGe among them. The channel's gap, which the barrier for electrons subtracts, is unchecked, as are the density, the permittivity and the bonds.", "properties": {}}, "known_limit": "Where our DFT code holds a lanthanide's 4f shell in the core, it uses pslibrary's PAW files with an added f projector. That projector was set by agreement with VASP, so a repeat in VASP isn't wholly independent.", "caveats": ["The potential feels no long-range field, and it sets where the ions near the interface end up, and so the interface's dipole. Melting eight pairs again in r²SCAN moved their mean barriers by up to 0.7 eV, and the standard errors leave that out.", "A stack has a gap if r²SCAN gives it over 0.3 eV at its one k-point. The others are averaged in, and the mean is unsound if they are the majority.", "The learned potential treated Nd as La. DFT has Nd with its 4f shell in the core, so the edges leave out any 4f levels.", "By our own rule, a cell is partly crystallised if its cations' strongest Bragg peak is over half a perfect crystal's. Glassy ones have 0.15 to 0.4 of it, and some lie between.", "The hybrid's gaps of these glasses can miss those of real films by about 2 eV either way. Silica's is 9.9 eV against a measured 8.9 (Afanas'ev and Stesmans, 2000)."], "against_photoemission": "This very pair wasn't compared. In the check's LaScO₃ on Si, the insulator's conduction edge over the channel's valence edge is 0.18 eV below one group's measured value, and the barrier for holes is within 0.1 eV of what follows from that group's gap of the insulator. In the check's Sc₂O₃ on Si, the insulator's conduction edge over the channel's valence edge is 0.33 eV below one group's measured value, and the barrier for holes is 0.51 eV above what follows from that group's gap of the insulator. This design may miss by another amount.", "this_stack": {"electron_barrier_ev": 1.5, "hole_barrier_ev": 2.744, "r2scan_gap_at_one_k_point_ev": 1.133}, "mean_of_all_stacks": {"electron_barrier_ev": 1.686, "hole_barrier_ev": 2.557, "percent_with_a_gap": 100.0}, "partly_crystallised": false, "strongest_bragg_peak_of_the_cations": 0.235, "mean_atom_of_the_channel_faces": {"bonds_to_insulator_anions": 2.0, "bonds_to_insulator_cations": 0.0, "bonds_along_the_face": 0.0, "share_with_under_four_bonds": 0.0}, "largest_force_left_ev_angstrom": 0.344, "quench_ps": 14.1, "structure_from_learned_potential": {"lattice_angstrom": [[10.88, 0.0, 0.0], [0.0, 10.88, 0.0], [0.0, 0.0, 31.523]], "sites_fractional": [["Si", 0.9868, 0.9757, 0.4279], ["Si", 0.2786, 0.2655, 0.4299], ["Si", 0.9986, 0.4605, 0.4371], ["Si", 0.2701, 0.7543, 0.4328], ["Si", 0.4734, 0.9812, 0.4314], ["Si", 0.7862, 0.2545, 0.4374], ["Si", 0.4805, 0.4853, 0.4298], ["Si", 0.7731, 0.776, 0.4363], ["Si", 0.1283, 0.3662, 0.3881], ["Si", 0.3798, 0.1248, 0.3862], ["Si", 0.1291, 0.8642, 0.3889], ["Si", 0.3744, 0.6212, 0.386], ["Si", 0.6318, 0.3667, 0.394], ["Si", 0.8796, 0.1224, 0.3873], ["Si", 0.6261, 0.8739, 0.3911], ["Si", 0.8823, 0.6193, 0.3966], ["Si", 0.0016, 0.2473, 0.3442], ["Si", 0.2477, 0.9988, 0.3456], ["Si", 0.9981, 0.7426, 0.3472], ["Si", 0.2463, 0.4981, 0.3447], ["Si", 0.5074, 0.2514, 0.3457], ["Si", 0.7469, 0.0002, 0.3459], ["Si", 0.5029, 0.7501, 0.3456], ["Si", 0.752, 0.5003, 0.3495], ["Si", 0.125, 0.125, 0.302], ["Si", 0.375, 0.375, 0.302], ["Si", 0.125, 0.625, 0.302], ["Si", 0.375, 0.875, 0.302], ["Si", 0.625, 0.125, 0.302], ["Si", 0.875, 0.375, 0.302], ["Si", 0.625, 0.625, 0.302], ["Si", 0.875, 0.875, 0.302], ["Si", 0.0, 0.0, 0.2588], ["Si", 0.25, 0.25, 0.2588], ["Si", 0.0, 0.5, 0.2588], ["Si", 0.25, 0.75, 0.2588], ["Si", 0.5, 0.0, 0.2588], ["Si", 0.75, 0.25, 0.2588], ["Si", 0.5, 0.5, 0.2588], ["Si", 0.75, 0.75, 0.2588], ["Si", 0.125, 0.375, 0.2157], ["Si", 0.375, 0.125, 0.2157], ["Si", 0.125, 0.875, 0.2157], ["Si", 0.375, 0.625, 0.2157], ["Si", 0.625, 0.375, 0.2157], ["Si", 0.875, 0.125, 0.2157], ["Si", 0.625, 0.875, 0.2157], ["Si", 0.875, 0.625, 0.2157], ["Si", 0.0, 0.25, 0.1726], ["Si", 0.25, 0.0, 0.1726], ["Si", 0.0, 0.75, 0.1726], ["Si", 0.25, 0.5, 0.1726], ["Si", 0.5, 0.25, 0.1726], ["Si", 0.75, 0.0, 0.1726], ["Si", 0.5, 0.75, 0.1726], ["Si", 0.75, 0.5, 0.1726], ["Si", 0.125, 0.125, 0.1294], ["Si", 0.375, 0.375, 0.1294], ["Si", 0.125, 0.625, 0.1294], ["Si", 0.375, 0.875, 0.1294], ["Si", 0.625, 0.125, 0.1294], ["Si", 0.875, 0.375, 0.1294], ["Si", 0.625, 0.625, 0.1294], ["Si", 0.875, 0.875, 0.1294], ["Si", 0.0031, 0.0001, 0.0842], ["Si", 0.2511, 0.2464, 0.0866], ["Si", 0.0032, 0.4995, 0.0872], ["Si", 0.248, 0.7506, 0.0856], ["Si", 0.5025, 0.001, 0.0852], ["Si", 0.7516, 0.2471, 0.0843], ["Si", 0.5041, 0.5007, 0.0863], ["Si", 0.7483, 0.7498, 0.0864], ["Si", 0.1267, 0.3717, 0.0447], ["Si", 0.3763, 0.1262, 0.0418], ["Si", 0.1262, 0.873, 0.0395], ["Si", 0.3776, 0.6255, 0.0443], ["Si", 0.6278, 0.3776, 0.0417], ["Si", 0.8792, 0.1234, 0.0391], ["Si", 0.6298, 0.8761, 0.0414], ["Si", 0.8775, 0.6255, 0.0454], ["Si", 0.9901, 0.2702, 0.9981], ["Si", 0.2717, 0.9824, 0.9976], ["Si", 0.9776, 0.7621, 0.9995], ["Si", 0.2714, 0.479, 0.0041], ["Si", 0.4808, 0.2757, 0.9997], ["Si", 0.7754, 0.9773, 0.9964], ["Si", 0.4823, 0.7678, 0.001], ["Si", 0.7779, 0.4847, 0.0014], ["O", 0.3824, 0.1224, 0.8801], ["Sc", 0.2508, 0.5139, 0.5117], ["O", 0.3618, 0.6394, 0.548], ["O", 0.5709, 0.5299, 0.8885], ["Sc", 0.8409, 0.771, 0.543], ["Nd", 0.4802, 0.2376, 0.5127], ["Sc", 0.4702, 0.0387, 0.8301], ["O", 0.8161, 0.7655, 0.6074], ["Sc", 0.1489, 0.5703, 0.8325], ["O", 0.3044, 0.9881, 0.8042], ["O", 0.2539, 0.192, 0.4731], ["Sc", 0.3907, 0.0085, 0.5942], ["O", 0.2677, 0.3316, 0.7716], ["Sc", 0.6634, 0.6641, 0.9163], ["O", 0.8793, 0.8812, 0.4469], ["O", 0.047, 0.4984, 0.7861], ["Sc", 0.815, 0.607, 0.6454], ["Nd", 0.9507, 0.4082, 0.546], ["Nd", 0.0414, 0.6982, 0.7322], ["Sc", 0.1843, 0.0359, 0.6862], ["O", 0.5024, 0.1689, 0.5974], ["O", 0.5249, 0.7182, 0.9541], ["O", 0.9955, 0.0101, 0.8869], ["O", 0.6527, 0.1039, 0.8717], ["O", 0.7584, 0.1784, 0.4801], ["O", 0.5057, 0.0301, 0.4785], ["O", 0.1095, 0.121, 0.7372], ["O", 0.8812, 0.3775, 0.9877], ["Sc", 0.0735, 0.3129, 0.7688], ["Nd", 0.7026, 0.098, 0.5948], ["O", 0.9835, 0.6769, 0.6613], ["O", 0.3237, 0.1343, 0.5486], ["O", 0.6137, 0.4089, 0.5421], ["O", 0.2485, 0.0357, 0.9507], ["O", 0.1337, 0.5504, 0.5583], ["O", 0.0642, 0.0632, 0.5515], ["O", 0.3294, 0.4088, 0.6326], ["Nd", 0.016, 0.4771, 0.9241], ["O", 0.0814, 0.469, 0.4799], ["O", 0.7174, 0.7438, 0.483], ["O", 0.8976, 0.4596, 0.6236], ["O", 0.6956, 0.9427, 0.6557], ["O", 0.4478, 0.7768, 0.7278], ["O", 0.8232, 0.9719, 0.8228], ["Nd", 0.7198, 0.1573, 0.7919], ["O", 0.3782, 0.3816, 0.9862], ["Sc", 0.8057, 0.9944, 0.8877], ["Nd", 0.5314, 0.9894, 0.71], ["Nd", 0.1631, 0.1642, 0.8907], ["O", 0.6172, 0.6419, 0.6492], ["O", 0.3398, 0.576, 0.8224], ["O", 0.3855, 0.8802, 0.9875], ["O", 0.5273, 0.5611, 0.4707], ["O", 0.4974, 0.4621, 0.7418], ["Sc", 0.3137, 0.7671, 0.6771], ["O", 0.8641, 0.1604, 0.6466], ["O", 0.0128, 0.6963, 0.9552], ["O", 0.926, 0.8917, 0.7332], ["Sc", 0.6222, 0.8051, 0.6166], ["Sc", 0.6737, 0.5621, 0.5132], ["O", 0.019, 0.7934, 0.5571], ["O", 0.8464, 0.5811, 0.5307], ["O", 0.5047, 0.8623, 0.8542], ["O", 0.5913, 0.9586, 0.7827], ["Nd", 0.6755, 0.3268, 0.9], ["O", 0.1026, 0.3088, 0.5962], ["O", 0.2373, 0.6921, 0.4781], ["Nd", 0.347, 0.7818, 0.7987], ["Sc", 0.202, 0.0452, 0.5129], ["Nd", 0.8698, 0.3318, 0.6927], ["Sc", 0.6774, 0.8382, 0.8229], ["O", 0.7346, 0.1157, 0.7211], ["O", 0.8829, 0.3675, 0.4525], ["O", 0.7006, 0.6732, 0.7966], ["O", 0.9841, 0.6068, 0.8645], ["O", 0.2334, 0.1075, 0.6286], ["O", 0.227, 0.717, 0.8797], ["Sc", 0.0214, 0.142, 0.606], ["Sc", 0.1986, 0.7408, 0.5558], ["O", 0.4339, 0.8852, 0.6462], ["O", 0.3712, 0.8679, 0.4441], ["O", 0.8014, 0.9571, 0.5447], ["O", 0.8635, 0.3817, 0.882], ["O", 0.6649, 0.3521, 0.8261], ["Sc", 0.9005, 0.0778, 0.5158], ["Nd", 0.3156, 0.4085, 0.7059], ["O", 0.755, 0.8099, 0.887], ["O", 0.1939, 0.8611, 0.7091], ["O", 0.3744, 0.3813, 0.4486], ["O", 0.8846, 0.303, 0.7706], ["Nd", 0.6142, 0.63, 0.728], ["O", 0.7471, 0.5424, 0.9548], ["Sc", 0.2871, 0.1456, 0.7707], ["O", 0.0419, 0.0372, 0.4707], ["Nd", 0.4945, 0.0233, 0.9281], ["O", 0.2348, 0.6036, 0.6964], ["O", 0.2146, 0.5392, 0.962], ["O", 0.3489, 0.1004, 0.7126], ["Nd", 0.4575, 0.3969, 0.8089], ["O", 0.0766, 0.3728, 0.7033], ["O", 0.5507, 0.9258, 0.5729], ["Nd", 0.0316, 0.982, 0.7909], ["Sc", 0.0112, 0.8172, 0.6207], ["O", 0.1169, 0.1778, 0.8179], ["O", 0.8752, 0.204, 0.5619], ["O", 0.802, 0.5408, 0.7065], ["Nd", 0.0428, 0.7984, 0.8905], ["O", 0.4744, 0.1843, 0.7904], ["O", 0.6137, 0.6786, 0.5588], ["O", 0.0525, 0.2541, 0.9517], ["O", 0.878, 0.87, 0.9857], ["Nd", 0.8407, 0.4885, 0.8165], ["Nd", 0.4849, 0.8063, 0.515], ["Nd", 0.4835, 0.5103, 0.5889], ["O", 0.3484, 0.3825, 0.5438], ["Nd", 0.3539, 0.5765, 0.9052], ["O", 0.1865, 0.4388, 0.8789], ["Nd", 0.1191, 0.5157, 0.6328], ["Sc", 0.2823, 0.2634, 0.5943], ["O", 0.1939, 0.7472, 0.6195], ["Sc", 0.8497, 0.0048, 0.6873], ["O", 0.5378, 0.223, 0.9559], ["O", 0.0175, 0.9816, 0.6489], ["O", 0.1202, 0.7668, 0.8], ["O", 0.2969, 0.8979, 0.5427], ["O", 0.7246, 0.0215, 0.9506]]}, "structure_after_r2scan": {"lattice_angstrom": [[10.88, 0.0, 0.0], [0.0, 10.88, 0.0], [0.0, 0.0, 31.523]], "sites_fractional": [["Si", 0.9802, 0.9812, 0.4299], ["Si", 0.2767, 0.2675, 0.4305], ["Si", 0.99, 0.465, 0.4372], ["Si", 0.2685, 0.7594, 0.432], ["Si", 0.4702, 0.9867, 0.4338], ["Si", 0.7789, 0.2586, 0.4356], ["Si", 0.477, 0.4866, 0.4286], ["Si", 0.7658, 0.7812, 0.4357], ["Si", 0.1253, 0.37, 0.3894], ["Si", 0.3768, 0.1262, 0.3869], ["Si", 0.1262, 0.8716, 0.3903], ["Si", 0.3707, 0.6234, 0.3856], ["Si", 0.6288, 0.3696, 0.3929], ["Si", 0.8766, 0.1249, 0.3872], ["Si", 0.6218, 0.8807, 0.3914], ["Si", 0.8782, 0.6236, 0.3969], ["Si", 0.002, 0.2482, 0.3446], ["Si", 0.2475, 0.9995, 0.3456], ["Si", 0.9984, 0.7455, 0.3476], ["Si", 0.2449, 0.4979, 0.3445], ["Si", 0.5055, 0.2509, 0.3455], ["Si", 0.7467, 0.001, 0.3455], ["Si", 0.5023, 0.7515, 0.3457], ["Si", 0.7521, 0.5013, 0.3488], ["Si", 0.125, 0.125, 0.302], ["Si", 0.375, 0.375, 0.302], ["Si", 0.125, 0.625, 0.302], ["Si", 0.375, 0.875, 0.302], ["Si", 0.625, 0.125, 0.302], ["Si", 0.875, 0.375, 0.302], ["Si", 0.625, 0.625, 0.302], ["Si", 0.875, 0.875, 0.302], ["Si", 0.0, 0.0, 0.2588], ["Si", 0.25, 0.25, 0.2588], ["Si", 0.0, 0.5, 0.2588], ["Si", 0.25, 0.75, 0.2588], ["Si", 0.5, 0.0, 0.2588], ["Si", 0.75, 0.25, 0.2588], ["Si", 0.5, 0.5, 0.2588], ["Si", 0.75, 0.75, 0.2588], ["Si", 0.125, 0.375, 0.2157], ["Si", 0.375, 0.125, 0.2157], ["Si", 0.125, 0.875, 0.2157], ["Si", 0.375, 0.625, 0.2157], ["Si", 0.625, 0.375, 0.2157], ["Si", 0.875, 0.125, 0.2157], ["Si", 0.625, 0.875, 0.2157], ["Si", 0.875, 0.625, 0.2157], ["Si", 0.0, 0.25, 0.1726], ["Si", 0.25, 0.0, 0.1726], ["Si", 0.0, 0.75, 0.1726], ["Si", 0.25, 0.5, 0.1726], ["Si", 0.5, 0.25, 0.1726], ["Si", 0.75, 0.0, 0.1726], ["Si", 0.5, 0.75, 0.1726], ["Si", 0.75, 0.5, 0.1726], ["Si", 0.125, 0.125, 0.1294], ["Si", 0.375, 0.375, 0.1294], ["Si", 0.125, 0.625, 0.1294], ["Si", 0.375, 0.875, 0.1294], ["Si", 0.625, 0.125, 0.1294], ["Si", 0.875, 0.375, 0.1294], ["Si", 0.625, 0.625, 0.1294], ["Si", 0.875, 0.875, 0.1294], ["Si", 0.0016, 0.0021, 0.0846], ["Si", 0.2481, 0.2493, 0.0847], ["Si", 0.0008, 0.5004, 0.0867], ["Si", 0.25, 0.7481, 0.0868], ["Si", 0.4965, 0.0045, 0.0832], ["Si", 0.7523, 0.2471, 0.0843], ["Si", 0.5025, 0.5033, 0.0858], ["Si", 0.742, 0.7537, 0.0865], ["Si", 0.1257, 0.379, 0.0421], ["Si", 0.3649, 0.1251, 0.0371], ["Si", 0.1226, 0.8664, 0.0433], ["Si", 0.3764, 0.6293, 0.0426], ["Si", 0.6259, 0.3765, 0.0425], ["Si", 0.8819, 0.1278, 0.0378], ["Si", 0.625, 0.8801, 0.0391], ["Si", 0.8654, 0.6223, 0.0468], ["Si", 0.9885, 0.2786, 0.995], ["Si", 0.2474, 0.9709, 0.9946], ["Si", 0.9719, 0.7566, 0.0044], ["Si", 0.2716, 0.486, 0.0006], ["Si", 0.4797, 0.2803, 0.9995], ["Si", 0.7806, 0.9784, 0.9959], ["Si", 0.4726, 0.7767, 0.998], ["Si", 0.7696, 0.4852, 0.9999], ["O", 0.361, 0.1046, 0.8913], ["Sc", 0.2283, 0.5316, 0.5132], ["O", 0.3456, 0.6616, 0.5488], ["O", 0.5521, 0.5424, 0.886], ["Sc", 0.8334, 0.7822, 0.5407], ["Nd", 0.4628, 0.251, 0.519], ["Sc", 0.4399, 0.046, 0.8354], ["O", 0.8073, 0.7705, 0.6057], ["Sc", 0.1214, 0.6112, 0.8321], ["O", 0.2733, 0.0056, 0.8093], ["O", 0.2484, 0.1973, 0.4742], ["Sc", 0.3687, 0.0319, 0.5961], ["O", 0.2433, 0.3539, 0.774], ["Sc", 0.6507, 0.6715, 0.9142], ["O", 0.8753, 0.8821, 0.4474], ["O", 0.0166, 0.5244, 0.7878], ["Sc", 0.7982, 0.612, 0.647], ["Nd", 0.9304, 0.4205, 0.5494], ["Nd", 0.0249, 0.7165, 0.7335], ["Sc", 0.1855, 0.0525, 0.6884], ["O", 0.4994, 0.183, 0.591], ["O", 0.5135, 0.728, 0.9509], ["O", 0.9844, 0.0055, 0.8787], ["O", 0.6317, 0.109, 0.874], ["O", 0.7503, 0.184, 0.4786], ["O", 0.4952, 0.0367, 0.4816], ["O", 0.0956, 0.1318, 0.7407], ["O", 0.8798, 0.3865, 0.9847], ["Sc", 0.0511, 0.3323, 0.7741], ["Nd", 0.6921, 0.1072, 0.5987], ["O", 0.9602, 0.6904, 0.6634], ["O", 0.297, 0.1568, 0.5535], ["O", 0.5903, 0.4263, 0.5431], ["O", 0.173, 0.9901, 0.9507], ["O", 0.1145, 0.5715, 0.5603], ["O", 0.0436, 0.0868, 0.5546], ["O", 0.3069, 0.4381, 0.633], ["Nd", 0.0094, 0.4942, 0.9204], ["O", 0.0652, 0.4744, 0.4819], ["O", 0.7065, 0.754, 0.4823], ["O", 0.883, 0.4725, 0.6232], ["O", 0.6776, 0.9532, 0.6568], ["O", 0.4356, 0.7975, 0.7245], ["O", 0.7975, 0.9948, 0.8189], ["Nd", 0.6877, 0.1712, 0.7928], ["O", 0.3771, 0.3839, 0.9857], ["Sc", 0.7922, 0.9968, 0.8827], ["Nd", 0.5098, 0.0088, 0.7106], ["Nd", 0.1475, 0.1468, 0.892], ["O", 0.5973, 0.6556, 0.6474], ["O", 0.3209, 0.6025, 0.82], ["O", 0.3763, 0.8905, 0.9826], ["O", 0.5217, 0.5676, 0.4684], ["O", 0.466, 0.4777, 0.7385], ["Sc", 0.2875, 0.7867, 0.6801], ["O", 0.8473, 0.1756, 0.6493], ["O", 0.0111, 0.6849, 0.9617], ["O", 0.9073, 0.9036, 0.7349], ["Sc", 0.6281, 0.8086, 0.613], ["Sc", 0.6575, 0.5749, 0.5131], ["O", 0.0061, 0.8166, 0.5575], ["O", 0.8307, 0.5939, 0.5311], ["O", 0.4798, 0.859, 0.8449], ["O", 0.5629, 0.9871, 0.7818], ["Nd", 0.6567, 0.3528, 0.8967], ["O", 0.0767, 0.3362, 0.5957], ["O", 0.2262, 0.6982, 0.4765], ["Nd", 0.3226, 0.8034, 0.7943], ["Sc", 0.1821, 0.0634, 0.516], ["Nd", 0.8524, 0.3424, 0.6966], ["Sc", 0.6503, 0.8505, 0.8178], ["O", 0.71, 0.1334, 0.7218], ["O", 0.8739, 0.3721, 0.4505], ["O", 0.6792, 0.684, 0.7906], ["O", 0.9752, 0.6479, 0.8709], ["O", 0.1979, 0.1537, 0.6336], ["O", 0.2225, 0.757, 0.8772], ["Sc", 0.0079, 0.1602, 0.6111], ["Sc", 0.1824, 0.758, 0.559], ["O", 0.3478, 0.9533, 0.6556], ["O", 0.3757, 0.8657, 0.4452], ["O", 0.7785, 0.9681, 0.5478], ["O", 0.8412, 0.4181, 0.8797], ["O", 0.6399, 0.369, 0.8242], ["Sc", 0.8803, 0.0919, 0.5188], ["Nd", 0.2812, 0.419, 0.7066], ["O", 0.7183, 0.8245, 0.8827], ["O", 0.1751, 0.8721, 0.7166], ["O", 0.3769, 0.3791, 0.4476], ["O", 0.8606, 0.3196, 0.7722], ["Nd", 0.5864, 0.6377, 0.7248], ["O", 0.7256, 0.5423, 0.9543], ["Sc", 0.2635, 0.1665, 0.7762], ["O", 0.0258, 0.0453, 0.4736], ["Nd", 0.5149, 0.04, 0.9325], ["O", 0.2087, 0.6181, 0.6986], ["O", 0.2206, 0.5447, 0.9574], ["O", 0.3378, 0.1334, 0.7182], ["Nd", 0.4325, 0.422, 0.8057], ["O", 0.0556, 0.388, 0.7058], ["O", 0.5183, 0.9286, 0.5817], ["Nd", 0.0155, 0.9917, 0.7934], ["Sc", 0.9915, 0.8322, 0.6224], ["O", 0.0975, 0.1983, 0.8216], ["O", 0.8475, 0.2207, 0.5631], ["O", 0.77, 0.54, 0.7052], ["Nd", 0.0556, 0.8229, 0.9066], ["O", 0.4405, 0.2057, 0.8026], ["O", 0.5983, 0.695, 0.5579], ["O", 0.047, 0.2607, 0.9477], ["O", 0.8825, 0.8693, 0.9854], ["Nd", 0.8122, 0.505, 0.8133], ["Nd", 0.4662, 0.8267, 0.5192], ["Nd", 0.4626, 0.5303, 0.5881], ["O", 0.3295, 0.403, 0.5442], ["Nd", 0.3397, 0.6044, 0.898], ["O", 0.1726, 0.4785, 0.876], ["Nd", 0.0969, 0.5381, 0.6347], ["Sc", 0.252, 0.2953, 0.5949], ["O", 0.1714, 0.7586, 0.6224], ["Sc", 0.8312, 0.0189, 0.6908], ["O", 0.546, 0.2366, 0.9555], ["O", 0.0015, 0.9941, 0.6506], ["O", 0.1026, 0.7844, 0.7983], ["O", 0.2787, 0.918, 0.5449], ["O", 0.7345, 0.0236, 0.9494]]}, "definitions": "The barrier for holes is the channel's valence edge less the insulator's, and that for electrons is the insulator's conduction edge less the channel's. By our own rule, the glass's valence edge passes over one filled level for every 20 anions, which in oxides usually puts it 0.2 to 0.7 eV under the highest, and with nitrogen can put it further. Its conduction edge passes over up to as many empty levels that are spread over fewer than ten atoms.", "run_times": ["r²SCAN and HSE06 on the channel's crystal in our DFT code (8 atoms): 26 s on 16 vCPUs (Intel Xeon).", "melt, quench and vibrations of the glass with PET-MAD, 6 runs (100 atoms): 2,525 to 7,124 s each on 4 vCPUs (AMD EPYC).", "r²SCAN relaxation of the glass in our DFT code, 6 runs (100 atoms): 123 to 867 s each on 16 vCPUs (AMD EPYC, Intel Xeon).", "levels of the glass in our DFT code, once with HSE06 and twice with dielectric-dependent PBE0, 6 runs (100 atoms): 252 to 1,923 s each on 16 vCPUs (AMD EPYC).", "melt and quench of the insulator on the channel with PET-MAD, 10 runs (214 atoms): 1,047 to 3,923 s each on 16 vCPUs (AMD EPYC).", "r²SCAN relaxation of the stack in our DFT code, 10 runs (214 atoms): 173 to 305 s each on 16 vCPUs (AMD EPYC, Intel Xeon)."]}